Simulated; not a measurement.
{"formula": "Ba3CuPaS6", "space_group": "Cc", "property": "relaxed structure and formation energy", "method": {"name": "r²SCAN+rVV10", "program": "dft", "known_error": "On compounds of Pa to Cm in our tests, with or without rVV10, it missed over 50 measured formation enthalpies by 0.07 to 0.08 eV per atom and 147 volumes by 2.2% on average. Its competing phases and elements may have used any of our builds. Put on one zero, their energies agreed within 0.13 meV per atom in nine of ten, but about one magnetic run in fifty ended in another state."}, "notes": ["A learned potential took the relaxation's first steps, and DFT finished it. No distortion of lower symmetry was looked for, except any that an order of spins or orbitals brings, so the crystal may be unstable against one.", "The values with spin–orbit coupling rest on a further run, with no atom moved. All the others leave it out. With Pa to Cm we haven't tested the coupling's effect on the formation energy against measurement, and it can differ much between functionals and between programs.", "The hull is built from a list of measured and predicted phases of these elements, in the same method. Most of those were relaxed by a learned potential and then loosely by DFT, which in a few left the potential's cell as it was.", "In our tests the cohesive energies of 22 transition metals missed by 0.4 eV per atom on average, and a compound carries its elements' errors in proportion.", "In our tests the cohesive energies of Th to Cm missed by up to 1 eV per atom.", "A label such as Ba1 counts that element's sites, in the structure's order.", "The formation energy is relative to bcc Ba, fcc Cu, tetragonal Pa and orthorhombic S₈.", "Our list of phases has no other structure of this formula, so none was compared.", "Few compounds of Pa have been made, so a missing competing phase is likelier than usual.", "Protactinium has no stable isotope, so this crystal is radioactive.", "r²SCAN+rVV10 puts Cu's and Ag's filled d levels too high, so such a compound's gap is typically 0.6 to 1.1 eV too narrow, and can close.", "With spin–orbit coupling a gap in r²SCAN+rVV10 is usually too narrow, so it needn't be nearer the real one than the gap without."], "structure": {"cell": {"a": 11.879, "b": 12.566, "c": 8.144, "beta": 95.59}, "sites": [["Ba", "4a", 0, 0.0594, 0], ["Ba", "4a", 0.1361, 0.4353, 0.2632], ["Ba", "4a", 0.3207, 0.1155, 0.3824], ["Cu", "4a", 0.2657, 0.3268, 0.9013], ["Pa", "4a", 0.0694, 0.2493, 0.6268], ["S", "4a", 0.0771, 0.3064, 0.9383], ["S", "4a", 0.0695, 0.1889, 0.3256], ["S", "4a", 0.1796, 0.0739, 0.7161], ["S", "4a", 0.269, 0.3502, 0.6232], ["S", "4a", 0.3685, 0.353, 0.1457], ["S", "4a", 0.459, 0.0735, 0.0497]], "relaxed_in": "r²SCAN+rVV10", "before_relaxation": {"source": "a guess, made by putting other elements into another crystal's structure, and relaxing or resizing it with learned potentials", "space_group": "Cc", "cell": {"a": 11.998, "b": 12.641, "c": 8.278, "beta": 94.79}, "sites": [["Ba", "4a", 0, 0.0636, 0], ["Ba", "4a", 0.1382, 0.4325, 0.2496], ["Ba", "4a", 0.3218, 0.1094, 0.3736], ["Cu", "4a", 0.2604, 0.3267, 0.8913], ["Pa", "4a", 0.0702, 0.2492, 0.618], ["S", "4a", 0.0741, 0.3053, 0.9268], ["S", "4a", 0.0765, 0.1909, 0.3204], ["S", "4a", 0.1748, 0.073, 0.7073], ["S", "4a", 0.2686, 0.3488, 0.6164], ["S", "4a", 0.3685, 0.3513, 0.1276], ["S", "4a", 0.4645, 0.0724, 0.0445]]}}, "values": {"formation_energy_eV_per_atom": -2.001, "energy_above_hull_meV_per_atom": 7, "cohesive_energy_eV_per_atom": 5.29, "band_gap_eV": 1.79, "gap_is_direct": true, "least_direct_gap_eV": 1.79, "density_g_per_cm3": 4.94, "volume_Å3_per_atom": 27.5, "magnetic_order": "none", "formation_energy_with_spin_orbit_eV_per_atom": -2.007, "band_gap_with_spin_orbit_eV": 1.65, "least_direct_gap_with_spin_orbit_eV": 1.67, "dimensions_of_bonding": 3, "is_polar": true, "nearest_neighbours_Å": {"Cu–S": 2.26, "Pa–S": 2.57, "Ba–S": 3.11}, "neighbours": {"Ba1": "8 S at 3.12 to 3.56 Å", "Ba2": "8 S at 3.12 to 3.64 Å and 1 Cu at 3.50 Å", "Ba3": "8 S at 3.11 to 3.63 Å", "Cu": "3 S (1 at 2.26, 1 at 2.29 and 1 at 2.30 Å) and 1 Pa at 3.22 Å [CuS₃, with angles of 105, 111 and 143°]", "Pa": "6 S at 2.57 to 2.73 Å and 1 Cu at 3.22 Å [PaS₆ octahedron, angles 86 to 94°]", "S1, S4 and S5": "1 Cu at 2.26 to 2.30 Å, 1 Pa at 2.63 to 2.73 Å and 4 Ba at 3.12 to 3.64 Å", "S2, S3 and S6": "1 Pa at 2.57 to 2.63 Å and 4 Ba at 3.11 to 3.56 Å"}, "shortest_distances_of_other_pairs_Å": {"Ba–Pa": 3.91}, "lowest_mixture_of_other_formulas": [{"formula": "Ba2CuPaS5", "space_group": "Cmc2_1", "share_of_atoms": 0.818, "formation_energy_eV_per_atom": -1.91, "structure_is_from": "Alexandria"}, {"formula": "BaS", "space_group": "Fm-3m", "share_of_atoms": 0.182, "formation_energy_eV_per_atom": -2.448, "structure_is_from": "the Materials Project"}], "energy_above_that_mixture_meV_per_atom": 7}, "notes_on_the_results": {"notes": ["Through its 8 S, Ba1 shares faces with 4 Ba and 2 Pa, edges with 4 Ba, and corners with 4 Ba, 4 Cu and 2 Pa. Through its 8 S, Ba2 shares faces with 4 Ba and 2 Pa, edges with 4 Ba and 2 Cu, and corners with 4 Ba, 1 Cu and 2 Pa. Through its 8 S, Ba3 shares faces with 4 Ba and 2 Pa, edges with 4 Ba, and corners with 4 Ba, 3 Cu and 2 Pa. Through its 3 S, Cu shares edges with 2 Ba and 1 Pa, and corners with 8 Ba and 1 Pa. Through its 6 S, Pa shares faces with 6 Ba, an edge with 1 Cu, and corners with 6 Ba and 1 Cu.", "The relaxed crystal is itself among the listed phases, one built by analogy with a form of Ba₃AgUS₆.", "No moments survive from a start with parallel spins.", "The band gap is direct, at Γ."]}, "run_times": {"relaxation_and_ground_state": ["The learned potential PET-MAD, first guess at the structure, which DFT may not use (22 atoms): 14 s on 4 vCPUs (Intel Xeon).", "r²SCAN+rVV10 single point, 2 runs (22 atoms): 12 s (75 k-points) and 14 s (16 k-points, spin-polarised) on 16 vCPUs.", "r²SCAN+rVV10 single point (22 atoms, 12 k-points): 12 s on 4 vCPUs (AMD EPYC).", "r²SCAN+rVV10 relaxation (22 atoms, 16 k-points, 6 steps): 16 s on 16 vCPUs (Intel Xeon).", "r²SCAN+rVV10 single point with band energies, 2 runs (22 atoms, 16 k-points): 11 s (bands at 12 k-points) and 18 s (bands at 50 k-points) on 16 vCPUs.", "r²SCAN+rVV10+SOC single point with band energies, 2 runs (22 atoms, 12 k-points): 34 s (bands at 10 k-points) and 34 s (with a search for the band edges over many further k-points) on 16 vCPUs (Intel Xeon).", "Together these used 39 vCPU-minutes."]}}